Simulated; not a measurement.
{"guest": "N", "face": "RuAl(110)", "about": "N in place of Ru, from the face inwards. That bears on whether it gathers at the face of a growing film of RuAl, or is buried in it. The face was cut from the crystal with a = 2.99 Å, with Al and Ru outermost. In r²SCAN+rVV10 a thinner clean slab has a lower magnetic state, which isn't used.", "method": "Plane-wave PAW DFT in VASP 6.6.1, with its usual datasets at 450 eV. rev-vdW-DF2 made the structures, from the proposals of the learned potential PET-MAD. RPBE, BEEF-vdW and r²SCAN+rVV10 are single points on those, with all lengths scaled to each one's own lattice. The face is an ideal one, in a small cell with no other defect, and energies are electronic unless they say otherwise. The slab is Al36Ru36, 10.6 Å thick with its lowest 24 atoms held, in a cell of 0.76 nm² by 24.1 Å. Its k-mesh is 3×3 for structures and 4×4 shifted for energies, which are extrapolated from a Gaussian smearing of 0.2 eV, and have a dipole correction. The slab's runs have no spin, and each state was tested for a magnet from one start in rev-vdW-DF2. Against rev-vdW-DF2's, lengths are +1.0% in RPBE, +0.6% in BEEF-vdW, -0.4% in r²SCAN+rVV10. The guest is counted from NH3 less 3/2 H2, in the gas, and the atom that it replaces from solid Ru, which needn't be in equilibrium with this compound.", "search": "One Ru atom was replaced in each of 3 of its planes. At each site, PET-MAD relaxed 32 starts up to 1.5 Å off the site, and DFT the lowest one or two that stayed within 2.4 Å of it and left the other atoms on theirs. Any structure in which whole planes of the film had slid was set aside, even if lower, since these values are for the unfaulted film. The guest may be lower between the atoms, on top of the face, or where a neighbour has filled the site, none of which is sought here, and nor is any barrier.", "known_errors": ["Our check against measurements, mostly quoted ones, had only lone atoms in pure metals, with no halogen and only two on a lattice site. It added the interstitials' zero-point energies. For the deepest H's energy against the enthalpy of solution in the bulk, in 14 cases (H), rev-vdW-DF2 was off by a mean 0.11 eV (24% of their mean size), and by 21% in the changes between them, which met our mark. The first figure is 42% in RPBE, 52% in BEEF-vdW and 23% in r²SCAN+rVV10. For the face's state against the deepest, beside the enthalpy of segregation, in 15 cases (C, S, Si and H), rev-vdW-DF2 was off by a mean 0.29 eV (23% of their mean size), and by 56% in the changes between them, which missed our mark. The first figure is 25% in RPBE, 25% in BEEF-vdW and 30% in r²SCAN+rVV10. Those on a lattice site were off by 0.70 eV (50%) and 0.75 eV (79%), against measurements that we had marked beforehand as weak.", "In random samples, the differences between a case's states and tops moved by a mean 0.01 eV (1% of their mean size) and at most 0.10 eV, in 174 cases, with two more k-points each way in rev-vdW-DF2. Lone atoms' formation energies then moved by a mean 0.01 eV (1% of their mean size) and at most 0.14 eV, in 171 cases. The Bader charges' grid wasn't tested.", "Our DFT code, a second code with its own datasets, differed on the energies between states and tops by a mean 0.02 eV (1% of their mean size) and at most 0.14 eV, in 122 cases, and in r²SCAN+rVV10 by a mean 0.02 eV (1% of their mean size) and at most 0.15 eV, in 122 cases. It didn't repeat the formation energies.", "On lattice sites, a larger slab moved those differences in rev-vdW-DF2 by a mean 0.11 eV (13% of their mean size) and at most 0.53 eV, in 18 cases, and the formation energies by a mean 0.09 eV (5% of their mean size) and at most 0.59 eV, in 20 cases.", "Between the atoms, a larger slab moved those differences in rev-vdW-DF2 by a mean 0.08 eV (4% of their mean size) and at most 0.37 eV, in 9 cases, and the formation energies by a mean 0.05 eV (4% of their mean size) and at most 0.20 eV, in 9 cases.", "With three times the starts, on the same potential, 1 of 119 states and 1 of 15 tops were new or over 0.05 eV lower."], "sites": [{"site_under_the_outermost_atoms_Å": 0.0, "the_guest_lies": "beside or over the vacancy, rather than in it", "formation_energy_eV": {"rev-vdW-DF2": 0.86, "RPBE": 1.49, "BEEF-vdW": 1.3, "r²SCAN+rVV10": 1.19, "range": "0.63 eV, 52% of their mean size", "signs": "agree"}, "energy_over_that_at_4.2_Å_eV": {"rev-vdW-DF2": -1.74, "RPBE": -1.62, "BEEF-vdW": -1.75, "r²SCAN+rVV10": -1.75, "range": "0.13 eV, 8% of their mean size", "signs": "agree"}, "in_rev-vdW-DF2": {"move_off_the_site_Å": 2.22, "height_over_the_clean_face's_outermost_atoms_Å": 0.17, "nearest_neighbours_Å": {"Al": [1.81, 1.82], "Ru": [2.01, 2.17]}, "bader_charge_e": -1.67, "largest_move_of_a_film_atom_Å": 0.35, "it_and_its_neighbours_Å": "N 0.00 0.00 0.17; Al 0.78 -1.63 0.13; Al -0.38 1.78 0.11; Ru -1.91 -0.55 -0.08; Ru 0.06 0.04 -2.00"}}, {"site_under_the_outermost_atoms_Å": 2.1, "the_guest_lies": "beside or over the vacancy, rather than in it", "formation_energy_eV": {"rev-vdW-DF2": 1.99, "RPBE": 2.6, "BEEF-vdW": 2.58, "r²SCAN+rVV10": 2.44, "range": "0.61 eV, 25% of their mean size", "signs": "agree"}, "energy_over_that_at_4.2_Å_eV": {"rev-vdW-DF2": -0.61, "RPBE": -0.51, "BEEF-vdW": -0.47, "r²SCAN+rVV10": -0.5, "range": "0.14 eV, 27% of their mean size", "signs": "agree"}, "in_rev-vdW-DF2": {"move_off_the_site_Å": 2.33, "height_over_the_clean_face's_outermost_atoms_Å": -0.82, "nearest_neighbours_Å": {"Al": [1.9, 1.92], "Ru": [1.98, 2.0, 2.04]}, "bader_charge_e": -1.57, "largest_move_of_a_film_atom_Å": 0.57, "it_and_its_neighbours_Å": "N 0.00 0.00 -0.82; Al 1.42 0.30 0.41; Al -1.06 -0.55 -2.31; Ru -1.44 1.08 0.01; Ru -0.33 -1.83 -0.09; Ru 0.54 1.56 -2.01"}}, {"site_under_the_outermost_atoms_Å": 4.2, "the_guest_lies": "beside or over the vacancy, rather than in it", "formation_energy_eV": {"rev-vdW-DF2": 2.6, "RPBE": 3.11, "BEEF-vdW": 3.05, "r²SCAN+rVV10": 2.95, "range": "0.51 eV, 17% of their mean size", "signs": "agree"}, "in_rev-vdW-DF2": {"move_off_the_site_Å": 2.15, "height_over_the_clean_face's_outermost_atoms_Å": -3.11, "nearest_neighbours_Å": {"Al": [1.83, 1.83], "Ru": [2.05, 2.07, 2.07]}, "bader_charge_e": -1.6, "largest_move_of_a_film_atom_Å": 0.42, "it_and_its_neighbours_Å": "N 0.00 0.00 -3.11; Al 1.25 0.39 -1.83; Al -1.18 -0.47 -4.43; Ru -1.46 1.03 -2.09; Ru 0.47 1.72 -4.17; Ru -0.47 -1.75 -2.10"}}], "run_times": ["rev-vdW-DF2 single points on a crystal at several volumes in VASP, 2 runs (2 atoms): 370 to 379 s each on 16 vCPUs (AMD EPYC).", "RPBE single points on a crystal at several volumes in VASP, 2 runs (2 atoms): 29 to 45 s each on 16 vCPUs (AMD EPYC).", "BEEF-vdW single points on a crystal at several volumes in VASP, 2 runs (2 atoms): 378 to 384 s each on 16 vCPUs (AMD EPYC).", "r²SCAN+rVV10 single points on a crystal at several volumes in VASP, 2 runs (2 atoms): 96 to 132 s each on 16 vCPUs (AMD EPYC).", "a search with the learned potential PET-MAD, 4 runs (72 atoms): 50 to 97 s each on 16 vCPUs (AMD EPYC).", "rev-vdW-DF2 relaxation of a slab in VASP, with the learned potential PET-MAD choosing the steps, 5 runs (72 atoms): 670 to 1,112 s each on 16 vCPUs (AMD EPYC, Intel Xeon).", "rev-vdW-DF2 single point on a slab in VASP, with Bader's charges by critic2, 4 runs (72 atoms): 661 to 947 s each on 16 vCPUs (AMD EPYC, Intel Xeon).", "RPBE, BEEF-vdW and r²SCAN+rVV10 single points on a slab in VASP, 4 runs (72 atoms): 2,503 to 3,926 s each on 16 vCPUs (AMD EPYC, Intel Xeon).", "rev-vdW-DF2 test for spin in VASP, 4 runs (72 atoms): 2,002 to 3,497 s each on 16 vCPUs (AMD EPYC, Intel Xeon).", "rev-vdW-DF2 relaxation of a molecule, and its single points in four functionals, in VASP, 2 runs (2 to 4 atoms): 132 to 197 s each on 16 vCPUs (AMD EPYC, Intel Xeon)."]}